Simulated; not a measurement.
{"material": "amorphous Si₈₄Al₁₆ oxynitride with 10% N", "family": "silicate glasses and oxynitrides", "design": {"base": "Si", "second": "Al", "second_percent": 16, "third": null, "third_percent": 0, "fourth": null, "fourth_percent": 0, "nitrogen": 10}, "nominal_atomic_percent": {"Al": 5.66, "N": 6.46, "O": 58.18, "Si": 29.7}, "method": "One cell of this glass, which learned potentials quenched from the melt and DFT then relaxed. One cell's values scatter about the glass's. Springs kept the hot anions from pairing. So fast a quench leaves more disorder than a real glass has, and the composition may really crystallise or unmix. VASP then calculated the cells in r²SCAN+rVV10 at one k-point, without spin. A cell counts as relaxed if no force is over 0.15 eV/Å. A learned potential proposes how the ions follow a strain or a field, and directions in which it slides are pinned. That can leave one cell's modulus a fifth too high. The moduli are Voigt's averages, an upper bound. Neighbours are counted within 1.32 times the cation's usual distance to its three nearest anions, and their means are over the cations. The mean bond length averages each kind of bond's median. The formation energy is from the elements' crystals and molecules, whose runs had their own cutoff and k-meshes, with no correction. The electrons' responses are plain r²SCAN's. The spectrum is of independent electrons on a finer mesh, with the empty bands raised by HSE06's shift. Tauc's line is fitted where α is 30,000 to 200,000 per cm, and no gap is given where it ends well below the cells' lowest transitions. The index is at 633 nm, from ε∞ in a finite field, with that spectrum's dispersion.", "check_against_measurements": {"summary": "Against measurements on dense films and bulk glasses of oxides and oxynitrides, this method's mean error, and its root-mean-square error in a change, were: density 1% low and 5% (45 cases); Young's modulus 18% low and 21% (29 cases); index 1% high and 3% (34 cases); dielectric constant κ 3% low and 37% (76 cases); Tauc gap 13% low and 23% (31 cases, and 1 with no value). Over amorphous materials of all sorts, they were 1% high and 2% for 50 bond lengths, and 1% high and 13% for 53 coordination numbers. No formation energy or thermal conductivity was compared.", "properties": {"density": {"bar": "met", "least_change_taken_as_resolved": "12%"}, "Young's modulus": {"bar": "missed, with an error in a change of 21% (23% among films), against a bar of 11% and 64% for predicting no change", "least_change_taken_as_resolved": "26%"}, "refractive index": {"bar": "missed, with an error in a change of 4.1% among films, against a bar of 3.5% and 19% for predicting no change", "least_change_taken_as_resolved": "7%"}, "dielectric constant κ": {"bar": "missed, with an error in a change of 37% (45% among films), against a bar of 15% and 90% for predicting no change", "least_change_taken_as_resolved": "45%"}, "Tauc gap": {"bar": "missed, with an error in a change of 23%, against a bar of 9% and 39% for predicting no change", "least_change_taken_as_resolved": "26%"}, "mean bond length": {"bar": "missed, with an error in a change of 2.7% among films, against a bar of 2% and 22% for predicting no change", "least_change_taken_as_resolved": "4%"}, "mean coordination number": {"bar": "missed, with an error in a change of 13% (15% among films), against a bar of 10% and 69% for predicting no change", "least_change_taken_as_resolved": "17%"}}}, "atoms_in_the_cell": {"Al": 6, "N": 6, "O": 58, "Si": 29}, "density_g_per_cm3": 2.375, "youngs_modulus_gpa": 76.19, "mean_coordination": 3.971, "mean_bond_length_angstrom": 1.653, "formation_energy_ev_per_atom": -2.78, "static_dielectric_constant": 4.388, "refractive_index": 1.531, "tauc_gap_ev": 6.666, "bulk_modulus_gpa": 50.285, "shear_modulus_gpa": 30.538, "electronic_dielectric_constant": 2.315, "hse06_gap_between_levels_at_gamma_ev": 5.695, "failures": [], "structure_from_the_learned_potential": {"cubic_cell_side_angstrom": 11.164, "positions_angstrom": {"Al": [[4.142, 11.035, 7.939], [0.383, 4.639, 4.525], [6.727, 5.181, 1.361], [10.914, 2.044, 4.321], [0.273, 5.782, 10.098], [8.682, 3.801, 5.927]], "N": [[6.542, 8.657, 4.562], [4.935, 5.553, 1.166], [9.78, 5.057, 9.941], [10.036, 0.1, 9.803], [5.21, 6.163, 3.862], [2.802, 10.081, 7.022]], "O": [[8.242, 6.017, 0.945], [2.622, 6.561, 2.344], [6.714, 8.456, 9.531], [0.317, 9.927, 7.952], [3.487, 1.465, 7.788], [3.586, 7.768, 7.917], [9.878, 0.465, 4.935], [0.065, 2.091, 0.078], [7.487, 8.638, 7.049], [5.576, 5.026, 9.785], [1.355, 2.99, 4.288], [8.67, 8.286, 2.579], [5.807, 9.416, 0.562], [7.426, 3.934, 0.063], [0.876, 5.716, 0.514], [6.959, 4.426, 2.88], [1.204, 6.562, 8.882], [0.12, 7.823, 1.756], [9.294, 8.778, 8.894], [9.215, 8.957, 4.959], [9.517, 9.637, 0.629], [10.134, 3.561, 4.832], [10.623, 9.987, 2.976], [3.918, 8.111, 5.241], [2.586, 0.856, 1.949], [3.217, 5.292, 7.751], [1.338, 5.356, 5.774], [0.579, 9.806, 5.351], [8.431, 2.142, 6.351], [9.18, 10.907, 7.324], [8.017, 6.477, 8.463], [1.138, 0.922, 6.492], [1.17, 10.901, 11.058], [7.115, 4.429, 5.47], [7.485, 10.816, 10.411], [4.579, 8.438, 2.703], [10.72, 1.741, 2.672], [1.546, 3.341, 7.423], [4.94, 10.999, 2.55], [9.675, 3.728, 1.262], [9.507, 4.747, 7.139], [5.192, 9.764, 6.762], [8.942, 1.117, 0.882], [3.303, 9.799, 0.818], [4.789, 2.198, 1.404], [5.083, 10.544, 9.309], [3.854, 1.836, 3.958], [7.256, 11.014, 5.692], [3.42, 6.401, 10.165], [7.648, 3.853, 8.675], [5.657, 2.405, 10.035], [0.279, 5.598, 3.129], [3.419, 1.044, 10.687], [3.451, 3.745, 5.682], [3.536, 3.756, 10.793], [1.149, 1.387, 9.009], [3.365, 4.233, 3.072], [7.967, 6.484, 4.296]], "Si": [[4.677, 9.644, 1.668], [4.327, 2.348, 11.003], [4.306, 5.223, 10.8], [2.59, 0.049, 0.536], [2.812, 6.554, 8.672], [4.089, 1.21, 2.497], [10.131, 2.178, 1.275], [4.005, 5.667, 2.602], [6.662, 9.54, 6.016], [3.016, 3.191, 4.241], [3.774, 8.785, 6.685], [1.918, 1.809, 7.672], [10.051, 8.859, 1.931], [8.114, 8.061, 4.073], [1.221, 10.44, 6.706], [8.937, 10.979, 11.08], [10.372, 10.027, 4.546], [8.952, 4.756, 0.251], [1.005, 6.421, 1.96], [7.882, 8.06, 8.501], [2.375, 4.503, 6.646], [6.205, 9.834, 10.212], [5.085, 7.841, 4.119], [0.314, 0.855, 10.241], [6.551, 3.742, 9.828], [8.614, 0.621, 6.127], [9.993, 10.186, 8.502], [6.771, 5.321, 4.191], [8.794, 5.054, 8.516]]}}, "structure_relaxed_by_dft": {"cubic_cell_side_angstrom": 11.16, "positions_angstrom": {"Al": [[4.149, 11.035, 7.926], [0.38, 4.647, 4.529], [6.723, 5.159, 1.368], [10.911, 2.051, 4.327], [0.272, 5.777, 10.101], [8.689, 3.797, 5.933]], "N": [[6.542, 8.654, 4.562], [4.936, 5.543, 1.164], [9.777, 5.045, 9.946], [10.03, 0.11, 9.789], [5.216, 6.157, 3.854], [2.812, 10.098, 6.989]], "O": [[8.227, 6.013, 0.951], [2.624, 6.568, 2.335], [6.711, 8.458, 9.52], [0.336, 9.917, 7.949], [3.492, 1.469, 7.772], [3.569, 7.786, 7.922], [9.874, 0.462, 4.929], [0.067, 2.095, 0.082], [7.49, 8.621, 7.039], [5.577, 5.017, 9.776], [1.354, 2.996, 4.299], [8.662, 8.281, 2.574], [5.801, 9.423, 0.557], [7.418, 3.928, 0.064], [0.879, 5.703, 0.515], [6.954, 4.404, 2.886], [1.195, 6.562, 8.886], [0.112, 7.818, 1.737], [9.295, 8.771, 8.891], [9.216, 8.949, 4.953], [9.498, 9.632, 0.615], [10.131, 3.567, 4.832], [10.614, 9.983, 2.961], [3.925, 8.097, 5.246], [2.577, 0.852, 1.958], [3.217, 5.308, 7.752], [1.331, 5.364, 5.778], [0.58, 9.806, 5.339], [8.456, 2.138, 6.366], [9.19, 10.884, 7.312], [8.016, 6.468, 8.465], [1.127, 0.931, 6.49], [1.155, 10.894, 11.061], [7.122, 4.427, 5.486], [7.479, 10.82, 10.39], [4.588, 8.426, 2.7], [10.719, 1.746, 2.682], [1.553, 3.348, 7.429], [4.933, 10.993, 2.55], [9.667, 3.731, 1.275], [9.518, 4.743, 7.142], [5.194, 9.763, 6.765], [8.94, 1.119, 0.884], [3.29, 9.787, 0.83], [4.776, 2.202, 1.403], [5.071, 10.546, 9.306], [3.856, 1.846, 3.96], [7.261, 11.008, 5.697], [3.423, 6.406, 10.164], [7.654, 3.842, 8.674], [5.648, 2.398, 10.03], [0.287, 5.607, 3.135], [3.405, 1.04, 10.69], [3.453, 3.767, 5.679], [3.526, 3.757, 10.778], [1.162, 1.383, 9.01], [3.353, 4.24, 3.067], [7.965, 6.476, 4.292]], "Si": [[4.673, 9.637, 1.669], [4.316, 2.346, 10.995], [4.308, 5.222, 10.794], [2.576, 0.042, 0.543], [2.806, 6.566, 8.676], [4.085, 1.212, 2.5], [10.129, 2.18, 1.283], [4.006, 5.669, 2.598], [6.662, 9.534, 6.017], [3.015, 3.201, 4.241], [3.773, 8.789, 6.68], [1.92, 1.813, 7.671], [10.039, 8.855, 1.915], [8.11, 8.056, 4.07], [1.223, 10.443, 6.695], [8.93, 10.984, 11.065], [10.369, 10.021, 4.533], [8.947, 4.754, 0.258], [1.007, 6.423, 1.958], [7.883, 8.053, 8.498], [2.374, 4.514, 6.649], [6.199, 9.837, 10.202], [5.088, 7.832, 4.119], [0.311, 0.861, 10.236], [6.549, 3.73, 9.821], [8.623, 0.616, 6.129], [10.005, 10.176, 8.5], [6.77, 5.307, 4.195], [8.797, 5.046, 8.519]]}}, "run_times": ["melt and quench on the learned potential PET-MAD-S 1.6 (with VASP's single points, to correct its pressure), 6 runs (99 atoms): 5,184 to 7,441 s each on 4 vCPUs (AMD EPYC).", "r²SCAN+rVV10 relaxation in VASP, 6 runs (99 atoms): 277 to 440 s each on 16 vCPUs (AMD EPYC, Intel Xeon).", "r²SCAN response to a field in VASP, 4 runs (99 atoms): 747 to 1,707 s each on 16 vCPUs (AMD EPYC, Intel Xeon).", "r²SCAN response to a field in VASP (again, by damped steps, as the Born charges had missed their sum rule) (99 atoms): 1,882 s on 16 vCPUs (AMD EPYC).", "r²SCAN+rVV10 force constants in VASP, 4 runs (99 atoms): 494 to 765 s each on 16 vCPUs (AMD EPYC).", "r²SCAN+rVV10 elastic constants in VASP, 6 runs (99 atoms): 658 to 1,264 s each on 16 vCPUs (AMD EPYC, Intel Xeon).", "HSE06 levels in VASP, 4 runs (99 atoms): 141 to 241 s each on 16 vCPUs (AMD EPYC, Intel Xeon).", "r²SCAN optical spectrum in VASP, 4 runs (99 atoms): 470 to 830 s each on 16 vCPUs (AMD EPYC, Intel Xeon)."]}